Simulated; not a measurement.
{"formula": "Ba3Pt2Ag4", "space_group": "C2/m", "property": "plasma frequency and Fermi velocity", "method": {"name": "r²SCAN", "program": "The DFT code and BoltzTraP2 26.3.1", "known_error": "In our tests on 28 metals, its plasma frequencies missed the measured ones by 13% in the median and were mostly too high, most of all in the magnets Fe and FeSn, at 1.7 and 2.6 times the measured."}, "notes": ["BoltzTraP2 interpolated the bands from 642 irreducible k-points. The sums over the Fermi surface are at 300 K, without spin–orbit coupling. The plasma frequency is Drude's, unscreened. All electrons are taken to have one mean free path λ, which isn't calculated. Correlations that make electrons heavier are left out."], "values": {"plasma_frequency_eV": 3.27, "rms_fermi_velocity_1e5_m_per_s": 6.06, "resistivity_times_mean_free_path_1e-16_ohm_m2": 29.4, "lowest_plasma_frequency_eV": 2.33, "highest_plasma_frequency_eV": 3.97, "resistivity_times_mean_free_path_along_best_axis_1e-16_ohm_m2": 20.5, "resistivity_times_mean_free_path_along_worst_axis_1e-16_ohm_m2": 57.0}, "structure": {"cell": {"a": 11.966, "b": 4.724, "c": 9.236, "beta": 106.1}, "sites": [["Ba", "2a", 0, 0, 0], ["Ba", "4i", 0.3254, 0, 0.3469], ["Pt", "4i", 0.3933, 0, 0.7228], ["Ag", "4i", 0.0451, 0, 0.3792], ["Ag", "4i", 0.2769, 0, 0.9384]], "relaxed_in": "r²SCAN", "starting_structure": "a calculated one from the Alexandria database"}, "ground_state": {"method": "r²SCAN", "program": "dft", "energy_above_hull_meV_per_atom": 40, "magnetic_order": "none"}, "notes_on_the_results": {"notes": ["The plasma frequency is 3.97 eV along b, 3.28 at 4° from [10−1] and 2.33 at 11° from [101], with a root mean square of 3.27. On their own k-mesh, these sums have 0.31 states per eV and atom at the Fermi level.", "The resistivity times λ is 20.5 × 10⁻¹⁶ Ω m² along b, 27.9 at 5° from [10−1] and 57.0 at 10° from [101], with a harmonic mean of 29.4."]}, "run_times": {"this_property": ["r²SCAN single point with band energies, 5 runs (9 atoms, 200 k-points): from 13 s (bands at 86 k-points) to 28 s (bands at 320 k-points) on 16 vCPUs (AMD EPYC), summing to 1.9 min.", "BoltzTraP2, band interpolation and Boltzmann transport, 3 runs (9 atoms, 4 bands): from 3 s (86 irreducible k-points) to 5 s (642 irreducible k-points) on 4 vCPUs (Intel Xeon), summing to 11 s.", "Together these used 31 vCPU-minutes."]}}